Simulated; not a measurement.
{"formula": "CsNO3", "space_group": "P3_1", "property": "spin–orbit splittings at the band edges", "method": {"name": "r²SCAN with spin–orbit coupling", "program": "dft", "known_error": "In our tests on 11 semiconductors with no atom heavier than tellurium, r²SCAN's split-off energies were typically 5% under the measured ones (in Carrier and Wei, arXiv:cond-mat/0403409), while its gaps are usually too narrow, and its spin splittings have had only one test against measurement (Sakano et al., arXiv:1205.3005)."}, "notes": ["The bands, and so the gap, were made self-consistent with spin–orbit coupling, with no atom moved.", "Coordinates of k are in the reciprocal axes of the conventional cell.", "The remaining notes are on the crystal's structure and ground state.", "The gap in r²SCAN is typically 20 to 30% too narrow, by our tests."], "values": {"r²SCAN_gap_without_the_coupling_eV": 3.99, "r²SCAN_gap_with_the_coupling_eV": 3.99, "valence_top_at": "near k = (0.17, 0, 0)", "conduction_bottom_at": "L", "valence_spin_splitting_meV": 2, "conduction_spin_splitting_meV": 0, "conduction_spin_splitting_coefficient_α_eV_Å": "under 0.05"}, "structure": {"cell": {"a": 10.881, "c": 7.709}, "sites": [["Cs", "3a", 0.0988, 0.2208, 0], ["Cs", "3a", 0.1099, 0.5548, 0.3496], ["Cs", "3a", 0.4455, 0.2296, 0.3709], ["N", "3a", 0.0963, 0.8981, 0.1346], ["N", "3a", 0.1358, 0.5978, 0.8249], ["N", "3a", 0.4673, 0.2269, 0.9029], ["O", "3a", 0.0132, 0.2347, 0.4285], ["O", "3a", 0.0687, 0.8173, 0.2617], ["O", "3a", 0.0761, 0.4678, 0.7979], ["O", "3a", 0.1018, 0.6475, 0.9511], ["O", "3a", 0.1099, 0.1059, 0.3773], ["O", "3a", 0.2326, 0.6825, 0.7237], ["O", "3a", 0.4221, 0.3088, 0.9417], ["O", "3a", 0.4228, 0.1488, 0.7724], ["O", "3a", 0.5601, 0.2232, -0.0025]], "relaxed_in": "r²SCAN", "starting_structure": "a calculated one from the Materials Project"}, "ground_state": {"method": "r²SCAN", "program": "dft", "energy_above_hull_meV_per_atom": 0, "magnetic_order": "none"}, "notes_on_the_results": {"notes": ["Without the coupling, neither edge is a threefold level that lies clear of the other bands, so no split-off energy is given.", "Spins at the valence edge: the band's two branches lie 2.4 meV apart. The edge lies 0.111 Å⁻¹ from Γ, where time reversal makes them meet, and 1.2 meV higher than the band there. At Γ the level is fourfold, or nearly, so no one linear coefficient describes it.", "Spins at the conduction edge: the band's two branches lie within 1 meV of each other. Near L they have no splitting that is linear in k, or one with a coefficient under 0.05 eV Å. The fit gives about 0.011, which is too small to be resolved here."]}, "run_times": {"this_property": ["r²SCAN+SOC single point with band energies (45 atoms, 12 k-points, with a search for the band edges over many further k-points): 2.0 min on 16 vCPUs (AMD EPYC)."]}}